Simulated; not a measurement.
{"formula": "Rb3PaU2Te6", "space_group": "C2/m", "property": "Bader charges", "method": {"name": "r²SCAN+rVV10, with Bader's analysis of the density", "program": "our DFT code", "known_error": "In our tests on over 100 crystals, our DFT code's and VASP's mean charges of an element differed by 0.01 e in the median, and by about 0.3 e at most, in perchlorates, where our DFT code's match a calculation with all the electrons."}, "notes": ["A Bader charge is not an oxidation state: in a salt it's usually smaller, and in an alloy it also counts how the atoms share the space.", "Our own script averages the atoms' charges, and gives any maximum of the density on a bond between two like atoms of a non-metal or metalloid to those atoms.", "Electrons between the atoms, as in an electride, count as an atom's unless the density has a maximum there.", "The values leave out spin–orbit coupling.", "The remaining notes are on the crystal's structure and ground state.", "Few compounds of Pa have been made, so a missing competing phase is likelier than usual.", "A partly filled 5f shell has several states in r²SCAN, and a calculation can end in one that is up to 0.1 eV per atom above the lowest, with another gap and another ranking of the magnetic orders. In our tests, r²SCAN's volumes for metals with moments on uranium, plutonium or americium ran from 6% too small to 15% too large.", "The ground state's moments on protactinium and uranium are the spins alone, without the orbital moments that spin–orbit coupling brings. The real moments on protactinium and uranium, and their order, may be quite different, and in many such metals they vanish.", "DFT can miss strong correlation in the 5f bands of protactinium and uranium, so the real states at the Fermi level may be quite different.", "r²SCAN+rVV10 can give a metal moments that are too large, or that the real one lacks, and can choose the wrong order."], "caution": "The crystal's structure or ground state is in some doubt; see the notes after the results.", "structure": {"cell": {"a": 7.804, "b": 13.615, "c": 8.961, "beta": 107.1}, "sites": [["Rb", "2a", 0, 0, 0], ["Rb", "4g", 0, 0.3319, 0], ["Pa", "2d", 0, 0.5, 0.5], ["U", "4h", 0, 0.1655, 0.5], ["Te", "4i", 0.24, 0, 0.7102], ["Te", "8j", 0.2343, 0.3346, 0.7085]], "relaxed_in": "r²SCAN+rVV10", "starting_structure": "a calculated one from the Alexandria database"}, "values": {"mean_charges_e": {"Rb": 0.77, "Pa": 1.81, "U": 1.66, "Te": -1.24}, "mean_basin_volumes_Å3": {"Rb": 29.6, "Pa": 24.5, "U": 24.9, "Te": 48.7}}, "ground_state": {"method": "r²SCAN+rVV10", "program": "our DFT code", "energy_above_hull_meV_per_atom": 10, "magnetic_order": "antiferromagnetic", "kind_of_order_is_decided_in_this_method": false}, "notes_on_the_results": {"notes": ["The remaining notes are on the crystal's structure and ground state.", "The magnetic order is undecided, since the lowest states are too close to rank with confidence.", "Spin–orbit coupling takes the ground state's density of states at the Fermi level from 0.29 to 0.35 per eV per atom."]}, "run_times": {"this_property": ["Our DFT code, r²SCAN+rVV10 single point with Bader charges (24 atoms, 120 k-points, spin-polarised): 2.8 min on 16 vCPUs (AMD EPYC)."]}}